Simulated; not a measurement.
{"formula": "SiSe2", "space_group": "I4/mcm", "property": "electronic permittivity and Born charges", "method": {"name": "HSE06 perturbation theory, with the ions held, on the structure from r²SCAN+rVV10", "program": "dft", "known_error": "In our tests of HSE06 on 19 crystals without moments, the electronic permittivity was typically 2% from the measured one, and at worst 35% too low."}, "notes": ["The indices and the reflectance, at normal incidence, hold well below the gap and above the vibrations, and the polarisability is by Clausius and Mossotti's relation. A single permittivity is a mean over directions, and the single index and the reflectance follow from the mean electronic permittivity. The principal indices are listed lowest first, and the birefringence is their spread.", "Tensors have x along a and y in the plane of a and b, and a Born tensor is that of the atom at its site's listed position, with a row for each direction of the field.", "The structure's stability wasn't tested in HSE06.", "The remaining notes are on the crystal's structure and ground state.", "The gap in r²SCAN+rVV10 is typically 20 to 30% too narrow, by our tests."], "caution": "The crystal's structure or ground state is in some doubt; see the notes after the results.", "values": {"electronic_permittivity": 4.46, "refractive_index": 2.11, "principal_refractive_indices": [1.943, 1.943, 2.416], "birefringence": 0.473, "reflectance_below_the_gap": 0.128, "electronic_polarisability_Å3_per_formula_unit": 11.6, "electronic_permittivity_tensor": [[3.77, 0, 0], [0, 3.77, 0], [0, 0, 5.84]], "born_charges_e": [{"site": "Si", "mean": 2.4, "tensor": [[1.44, 0, 0], [0, 1.44, 0], [0, 0, 4.31]]}, {"site": "Se", "mean": -1.2, "tensor": [[-0.72, -0.27, 0], [-0.27, -0.72, 0], [0, 0, -2.16]]}]}, "structure": {"cell": {"a": 7.822, "c": 5.91}, "sites": [["Si", "4b", 0, 0.5, 0.25], ["Se", "8h", 0.1573, 0.6573, 0]], "relaxed_in": "r²SCAN+rVV10", "starting_structure": "a calculated one from the Materials Project"}, "ground_state": {"method": "r²SCAN+rVV10", "program": "dft", "energy_above_hull_meV_per_atom": 30, "magnetic_order": "none"}, "notes_on_the_results": {"notes": ["The remaining notes are on the crystal's structure and ground state.", "The crystal lies 30 meV per atom above another structure of this formula, one built by analogy with a form of SiS₂, in space group P2_1/c, whose strongest bonds, judged by their lengths, form layers."]}, "run_times": {"this_property": ["HSE06 single point (6 atoms, 3×3×3 k-mesh): 8 s on 16 vCPUs (AMD EPYC).", "HSE06 DFPT permittivity and Born charges with their ground state (6 atoms, 3×3×3 k-mesh, further k-points of its own for the field's response): 29 s on 16 vCPUs (AMD EPYC).", "Together these used 9.9 vCPU-minutes."]}}